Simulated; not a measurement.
{"formula": "La3Pt2Si4", "space_group": "C2/m", "property": "optical response and colour of a metal", "method": {"name": "r²SCAN", "program": "dft", "known_error": "In our tests on 21 metals, its reflectance near 633 nm missed the measured one by 4 percentage points in the median, but by 19 to 28 in copper, TiN and AuAl₂, and in an earlier test by 38 in VN."}, "notes": ["The spectrum is that of independent particles, without local fields or spin–orbit coupling. The free electrons' damping isn't calculated, but taken as 0.1 eV. The transitions between bands are smeared by 0.1 eV, and their lifetimes, which would smooth peaks and dips, are left out.", "A reflectance is a flat surface's at normal incidence, and the colour is that of its mirror reflection in daylight. They and ε are means over polarisations. The film is free-standing and has that mean ε, and the sunlight is AM1.5G. The sphere is far smaller than the wavelength, and a value for a range is a mean over photon energy.", "r²SCAN misplaces the f levels of La, so the transitions from or to them are unreliable.", "The lowest plasmon is taken as the first energy at which ε₁ rises through zero with an ε₂ under 2, or under 5 if that zero is sharp. The strongest peak of energy loss can lie far higher. Over 8 eV ε₁ often grazes zero, so the plasmon can be many eV wide, and another zero could have counted. Its energy hasn't been tested against measurement."], "values": {"unscreened_plasma_energy_of_free_electrons_eV": 2.74, "least_unscreened_plasma_energy_over_polarisations_eV": 2.08, "polarisation_of_plasmon_and_onset": "in the direction in which the crystal conducts best", "lowest_plasmon_eV": 14.25, "interband_onset_eV": null, "reflectance_percent": {"450 nm": 42, "550 nm": 39, "633 nm": 44, "650 nm": 45}, "permittivity_at_633_nm": {"ε1": 2.2, "ε2": 12}, "interband_ε2": {"0.5 eV": 58, "0.75 eV": 38, "1 eV": 25, "1.25 eV": 23, "1.5 eV": 16, "2 eV": 11, "3 eV": 12, "5 eV": 9.2}, "colour_CIELAB": {"L*": 70, "a*": 3, "b*": -2, "C*": 3}, "sunlight_absorbed_by_an_opaque_piece_percent": 50, "daylight_through_a_10_nm_film_percent": 37, "width_of_hyperbolic_range_eV": 0.0, "absorption_of_a_small_sphere_in_water_um2_per_um3": {"400 to 700 nm": 16, "700 to 1350 nm": 6.9}, "mean_interband_ε2_from_800_to_2500_nm": 30}, "structure": {"cell": {"a": 11.467, "b": 4.182, "c": 8.459, "beta": 98.58}, "sites": [["La", "2a", 0, 0, 0], ["La", "4i", 0.3345, 0, 0.3359], ["Pt", "4i", 0.3919, 0, 0.7225], ["Si", "4i", 0.0517, 0, 0.3854], ["Si", "4i", 0.2753, 0, 0.9352]], "relaxed_in": "r²SCAN", "starting_structure": "a calculated one from the Alexandria database"}, "ground_state": {"method": "r²SCAN", "program": "dft", "energy_above_hull_meV_per_atom": 19, "magnetic_order": "none"}, "notes_on_the_results": {"notes": ["The free electrons' plasma energy is 2.74 eV (3.2 along b, 2.8 at 27° from a and 2.1 at 36° from c). The plasmon is given for light polarised in the direction in which the crystal conducts best. That polarisation's ε₁ first rises through zero at 2.04 eV, but with an ε₂ of 9.0 that is too damped to count as a plasmon. The lowest zero that is sharp, or has little loss, is the plasmon at 14.25 eV.", "For light polarised in the direction in which the crystal conducts best, the ε₂ of the transitions between bands is already over 1 at 0.3 eV, the lowest energy that is looked at, so no onset is given. A clear window, in which it stays under 1 just above the plasmon, is looked for only where the plasmon lies under 5 eV.", "At 633 nm, by axis, ε is −1.9 + 9.6i along b, 0.63 + 13i at 15° from c and 8.0 + 12i at 24° from a. Depending on the polarisation, the reflectance runs from 40 to 46%, a contrast of 7 points by the unrounded values.", "The absorption of a small sphere of it in water has no strong, clear peak between 0.5 and 5 eV, but rises to 48 μm² per μm³ by 5 eV. The sphere's plasmon needs ε₁ near −3.5 and a small ε₂.", "From 0.88 eV to 2.04 eV, ε₁ is negative for one polarisation and positive for another, and that is the widest of several such stretches. But to count as hyperbolic it has to be larger in size than ε₂ in both, and no such range is 0.05 eV wide. Within that stretch it comes nearest at 1.60 eV, where ε is −8.9 + 17i along b and 8.5 + 9.0i at 36° from a."]}, "run_times": {"this_property": ["r²SCAN single point with independent-particle optics (9 atoms, 375 k-points, 146 bands, k·p interpolation between the k-points): 57 s on 16 vCPUs (AMD EPYC)."]}}